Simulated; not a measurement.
{"series": "Capture at the levels of Ti_Ga–O_i in β-Ga₂O₃", "what_changes": "the charge", "about": "These values are gathered from the members' own records, and the series may have further members that aren't given here. A pair of members is compared in the methods that have both. The methods disagree on it if two put it in opposite orders, each by more than any stated margin, and it's otherwise too close to tell if one is within that margin. Signs are counted likewise. A percentage is null where the mean size is within the margin. Agreement between methods doesn't show that they're right.", "quantities": [{"quantity": "the level above the valence band, in eV", "methods_and_checks": ["DFT, in supercells of 120 to 224 sites, with the screened hybrid HSE06, r²SCAN with 1/ε∞ of exact exchange (DD-r²SCAN), the middle-range hybrid HISS and plain r²SCAN. Each has its own band edges and its own curves, along the line between the two charges' minima. A small v is a vacancy. HSE06's levels passed their lab check, missing 55 measured ones, mostly in Si, Ge and GaN, by 0.13 eV on average (10% of the gap), while HISS's and r²SCAN's failed it. HSE06's differences within a host missed by 0.14 eV, nearly their own mean size, its only three in oxides were about 0.4 eV too shallow, and no gate oxide or silicon nitride was checked."], "members": [{"member": "(+1/0)", "note": "It lies on site 2 of Ga's 2 kinds (6 O at a mean 2.00 Å in the crystal). 0 is never the stable charge. Its own record has further notes.", "HSE06": 2.69, "DD-r²SCAN": 3.27, "HISS": 3.39, "r²SCAN": 1.64}, {"member": "(0/-1)", "note": "It lies on site 2 of Ga's 2 kinds (6 O at a mean 2.00 Å in the crystal). 0 is never the stable charge. Its own record has further notes.", "HSE06": 2.2, "DD-r²SCAN": 2.88, "HISS": 2.72, "r²SCAN": 1.44}], "agreement": {"margin": 0.03, "all methods": {"on_each_member's_sign": {"agree": 2, "disagree": 0}, "on_each_pair's_order": {"disagree": 0}}, "DD-r²SCAN against HSE06": {"on_each_member's_sign": {"agree": 2, "disagree": 0}, "on_each_pair's_order": {"disagree": 0}, "mean_difference": 0.63, "mean_absolute_difference_as_percent_of_the_mean_size": 25.8, "mean_absolute_difference_in_changes_between_members_as_percent_of_their_mean_size": 20.4}, "HISS against HSE06": {"on_each_member's_sign": {"agree": 2, "disagree": 0}, "on_each_pair's_order": {"disagree": 0}, "mean_absolute_difference_as_percent_of_the_mean_size": 24.9, "mean_absolute_difference_in_changes_between_members_as_percent_of_their_mean_size": 36.7}, "r²SCAN against HSE06": {"on_each_member's_sign": {"agree": 2, "disagree": 0}, "on_each_pair's_order": {"disagree": 0}, "mean_difference": -0.905, "mean_absolute_difference_as_percent_of_the_mean_size": 37.0, "mean_absolute_difference_in_changes_between_members_as_percent_of_their_mean_size": 59.2}}}, {"quantity": "the mean of the two charges' relaxation energies, in eV", "methods_and_checks": ["DFT, in supercells of 120 to 224 sites, with the screened hybrid HSE06, r²SCAN with 1/ε∞ of exact exchange (DD-r²SCAN), the middle-range hybrid HISS and plain r²SCAN. Each has its own band edges and its own curves, along the line between the two charges' minima. A small v is a vacancy. These missed their lab check: 20 in HSE06, mostly in GaN, were too large by 0.17 eV on average (53% of their mean), as an offset and not a factor, though changes within a host were good to 28%."], "members": [{"member": "(+1/0)", "note": "It lies on site 2 of Ga's 2 kinds (6 O at a mean 2.00 Å in the crystal). 0 is never the stable charge. Its own record has further notes. r²SCAN's rests on an extended curve.", "HSE06": 2.1, "DD-r²SCAN": 2.18, "HISS": 2.18}, {"member": "(0/-1)", "note": "It lies on site 2 of Ga's 2 kinds (6 O at a mean 2.00 Å in the crystal). 0 is never the stable charge. Its own record has further notes.", "HSE06": 1.82, "DD-r²SCAN": 1.96, "HISS": 2.01, "r²SCAN": 1.55}]}, {"quantity": "the classical barrier to capturing an electron, in eV, where the level is in the gap and the curves give one under 2.5", "methods_and_checks": ["DFT, in supercells of 120 to 224 sites, with the screened hybrid HSE06, r²SCAN with 1/ε∞ of exact exchange (DD-r²SCAN), the middle-range hybrid HISS and plain r²SCAN. Each has its own band edges and its own curves, along the line between the two charges' minima. A small v is a vacancy. These missed their lab check: half of 16 in HSE06 were 0.12 to 2.3 eV where the measured activation energy is under 0.09, so a high one doesn't show that the real capture is slow."], "members": [{"member": "(+1/0)", "note": "It lies on site 2 of Ga's 2 kinds (6 O at a mean 2.00 Å in the crystal). 0 is never the stable charge. Its own record has further notes. HSE06's is 0.1 to 0.3, by where the extension begins. HISS's rests on an extended curve."}, {"member": "(0/-1)", "note": "It lies on site 2 of Ga's 2 kinds (6 O at a mean 2.00 Å in the crystal). 0 is never the stable charge. Its own record has further notes.", "HSE06": 0.01, "DD-r²SCAN": 0.04, "HISS": 0.02, "r²SCAN": 0.05}]}, {"quantity": "the classical barrier to capturing a hole, in eV, where the level is in the gap and the curves give one under 2.5", "methods_and_checks": ["DFT, in supercells of 120 to 224 sites, with the screened hybrid HSE06, r²SCAN with 1/ε∞ of exact exchange (DD-r²SCAN), the middle-range hybrid HISS and plain r²SCAN. Each has its own band edges and its own curves, along the line between the two charges' minima. A small v is a vacancy. These missed their lab check: half of 16 in HSE06 were 0.12 to 2.3 eV where the measured activation energy is under 0.09, so a high one doesn't show that the real capture is slow."], "members": [{"member": "(+1/0)", "note": "It lies on site 2 of Ga's 2 kinds (6 O at a mean 2.00 Å in the crystal). 0 is never the stable charge. Its own record has further notes.", "HSE06": 0.01, "DD-r²SCAN": 0.07, "HISS": 0.03, "r²SCAN": 0.01}, {"member": "(0/-1)", "note": "It lies on site 2 of Ga's 2 kinds (6 O at a mean 2.00 Å in the crystal). 0 is never the stable charge. Its own record has further notes. HSE06's is 0.2 to 0.3, by where the extension begins. r²SCAN's rests on an extended curve.", "r²SCAN": 0.04}]}]}